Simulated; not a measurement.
{"formula": "HfO2", "space_group": "P2_1/c", "property": "a dopant's or impurity's charge states, levels and formation energy", "of": {"defect": "Se on O's site", "site": ["O", "4e", 0.4299, 0.1661, 0.6561]}, "series": ["Guests on O's site in HfO2 (P2_1/c)", "Se on O's site in different crystals"], "results": {"r²SCAN": {"method": {"name": "r²SCAN supercell at one k-point, searched from several starting structures in PBEsol, with more supplied afterwards, corrected for its size, and set against HSE06's band edges, with the energies of the states that are stable or nearly so from a larger supercell of 144 atoms", "program": "VASP 6.6.1 for the supercells and the alignment of the band edges, and our DFT code for the host's permittivities, gap in HSE06 and competing phases, with our own scripts for the search, the relaxations and the size correction", "known_error": "As it's run here, against 16 measured levels of s and p elements on a site (12 in Si or Ge), this method was 0.09 eV off on average, or 7% of the gap (34% at worst), where guessing mid-gap is 31% off. That passed our mark. It gave no value for 2 more. The tests of the method as it's run here weren't blind: the calculation, and our rules for which values count, were refined after results on those cases had been seen, though nothing was fitted to them. Formation energies were checked only for 8 interstitial 3d metals in Si, and were 0.43 eV (16%) from measured ones on average, and mostly too low.", "formation_energies": "They are VASP's, all lowered by 0.14 eV, which is our DFT code's difference from it on single points at a charge of 0, each with its own elements. That is because VASP's PAW files here are lighter. At a charge of +6 the shifted energy still lies about 0.25 eV above our DFT code's."}, "values": {"host_band_gap_in_HSE06_eV": 5.68, "stable_charges": [6, 4, 2, 0, -2], "further_charges_may_be_stable": true, "transition_levels": [{"charges": "+6/+4", "above_valence_band_eV": 0.61, "below_conduction_band_eV": 5.07}, {"charges": "+4/+2", "above_valence_band_eV": 1.47, "below_conduction_band_eV": 4.21}, {"charges": "+2/0", "above_valence_band_eV": 2.19, "below_conduction_band_eV": 3.5}, {"charges": "0/-2", "above_valence_band_eV": 5.53, "below_conduction_band_eV": 0.16}], "formation_energy_with_fermi_level_at_valence_band_top_eV": {"+6": -5.18, "+5": -4.29, "+4": -3.96, "+3": -2.28, "+2": -1.01, "+1": 1.38, "0": 3.36, "-1": 9.06, "-2": 14.41}, "formation_energy_with_fermi_level_in_mid_gap_eV": 3.36, "growth_for_these_energies": {"favours_the_defect": "most", "chemical_potentials_from_elements_at_0_K_eV": {"Se": 0.0, "O": -3.38}, "in_equilibrium_with": ["solid HfSe₂ from the Materials Project"]}, "capture_of_a_carrier": {"charge_before": 2, "captures": "electron", "zero_phonon_line_eV": 3.29, "relaxation_energy_eV": 2.25, "mean_phonon_energy_meV": null, "huang_rhys_factor": null, "classical_barrier_to_nonradiative_capture_eV": null, "emission_peak_if_radiative_eV": 1.04, "emission_width_at_300_K_eV": 0.9}}, "bader_charges": {"method": "Bader's partition of r²SCAN's density in our DFT code, on VASP's structures and spins, in units of e. They are usually much smaller than formal charges.", "by_the_cell's_charge": {"+6": {"guest": 1.95, "atom_that_it_replaces": -1.34, "nearest_neighbours": [{"element": "O", "count": 4, "mean_charge": -1.21, "in_the_perfect_crystal": -1.35}]}, "+4": {"guest": 0.89, "atom_that_it_replaces": -1.34, "nearest_neighbours": [{"element": "O", "count": 3, "mean_charge": -1.21, "in_the_perfect_crystal": -1.34}]}, "+2": {"guest": -0.11, "atom_that_it_replaces": -1.34, "nearest_neighbours": [{"element": "O", "count": 2, "mean_charge": -1.24, "in_the_perfect_crystal": -1.34}]}, "0": {"guest": -1.06, "atom_that_it_replaces": -1.34, "nearest_neighbours": [{"element": "Hf", "count": 4, "mean_charge": 2.63, "in_the_perfect_crystal": 2.73}, {"element": "O", "count": 7, "mean_charge": -1.37, "in_the_perfect_crystal": -1.37}]}, "−2": {"guest": -1.19, "atom_that_it_replaces": -1.34, "nearest_neighbours": [{"element": "Hf", "count": 4, "mean_charge": 2.47, "in_the_perfect_crystal": 2.73}, {"element": "O", "count": 5, "mean_charge": -1.36, "in_the_perfect_crystal": -1.36}]}}}, "second_code": {"method": "Our DFT code repeated the stable states in r²SCAN as single points on VASP's structures and spins, with its own PAW files and its own energies of the elements. It then searched each for a lower electronic state, with the spin free and the atoms held. The structures, the band edges, any change in a larger supercell and any hydrogen-like estimate are taken from the first calculation, so those aren't checked.", "levels_above_valence_band": {"(+6/+4)": {"VASP_eV": 0.61, "dft_eV": 0.7, "difference_as_percent_of_the_gap": 1.6}, "(+4/+2)": {"VASP_eV": 1.47, "dft_eV": 1.51, "difference_as_percent_of_the_gap": 0.6}, "(+2/0)": {"VASP_eV": 2.19, "dft_eV": 2.19, "difference_as_percent_of_the_gap": 0.0}, "(0/−2)": {"VASP_eV": 5.53, "dft_eV": 5.56, "difference_as_percent_of_the_gap": 0.7}}, "formation_energy_from_the_elements_in_mid_gap": {"VASP_eV": 6.88, "dft_eV": 6.74, "difference_as_percent": -2.0}, "search_by_charge": {"+6": "It found no state more than 0.05 eV lower.", "+4": "It found no state more than 0.05 eV lower.", "+2": "It found no state more than 0.05 eV lower.", "0": "It found no state more than 0.05 eV lower.", "−2": "It found no state more than 0.05 eV lower."}}, "g0w0": {"method": "Our DFT code ran G₀W₀ from r²SCAN, without spin–orbit coupling, on the host's own cell, with a k-mesh of 3×3×3, and on the defect's closed shells, with the supercell's 72 sites and one k-point. A closed shell's quasiparticle gives the level with the atoms held, and our own code corrects that for the cell's size, taking its charge as a point. VASP's energy of the relaxation that follows is added where an electron leaves, and subtracted where one arrives. A level that takes several electrons at once is the mean of its steps. These levels weren't converged in the cell's size or checked against measurements, and a d or f level can depend strongly on the functional from which G₀W₀ starts.", "host's_gap_eV": 6.11, "levels": {"(+6/+4)": {"r²SCAN's_level_as_percent_of_HSE06's_gap": 11, "G₀W₀'s_level_above_its_valence_band_eV": 0.62, "as_percent_of_its_gap": 10, "steps": [{"from_charge": 6, "to_charge": 5, "G₀W₀'s_level_with_the_atoms_held_eV": 3.38, "r²SCAN's_relaxation_energy_eV": 2.28, "change_in_a_larger_supercell_eV": 0.04}, {"from_charge": 4, "to_charge": 5, "G₀W₀'s_level_with_the_atoms_held_eV": -0.57, "r²SCAN's_relaxation_energy_eV": 0.73, "change_in_a_larger_supercell_eV": -0.05}]}, "(+4/+2)": {"r²SCAN's_level_as_percent_of_HSE06's_gap": 26, "G₀W₀'s_level_above_its_valence_band_eV": 1.61, "as_percent_of_its_gap": 26, "steps": [{"from_charge": 4, "to_charge": 3, "G₀W₀'s_level_with_the_atoms_held_eV": 3.62, "r²SCAN's_relaxation_energy_eV": 1.63, "change_in_a_larger_supercell_eV": -0.07}, {"from_charge": 2, "to_charge": 3, "G₀W₀'s_level_with_the_atoms_held_eV": 0.47, "r²SCAN's_relaxation_energy_eV": 0.83, "change_in_a_larger_supercell_eV": -0.01}]}, "(+2/0)": {"r²SCAN's_level_as_percent_of_HSE06's_gap": 38, "G₀W₀'s_level_above_its_valence_band_eV": 2.35, "as_percent_of_its_gap": 39, "steps": [{"from_charge": 2, "to_charge": 1, "G₀W₀'s_level_with_the_atoms_held_eV": 4.89, "r²SCAN's_relaxation_energy_eV": 2.25}, {"from_charge": 0, "to_charge": 1, "G₀W₀'s_level_with_the_atoms_held_eV": 1.15, "r²SCAN's_relaxation_energy_eV": 0.96, "change_in_a_larger_supercell_eV": -0.05}]}}}}, "HSE06": {"method": {"name": "HSE06 supercell at one k-point, with the atoms relaxed from where r²SCAN left them after a search in PBEsol, and from the structures that were supplied afterwards, and corrected for its size, with r²SCAN's changes of energy in a larger supercell of 144 atoms", "program": "Our DFT code, after the semilocal runs in VASP 6.6.1, with our own scripts for the search, the relaxations and the size correction", "known_error": "As it's run here, against 18 measured levels of s and p elements on a site (13 in Si or Ge), this method was 0.08 eV off on average, or 9% of the gap (36% at worst), and mostly too high, where guessing mid-gap is 32% off. That passed our mark. The tests of the method as it's run here weren't blind: the calculation, and our rules for which values count, were refined after results on those cases had been seen, though nothing was fitted to them."}, "values": {"host_band_gap_eV": 5.72, "stable_charges": [6, 4, 2, 0, -1], "further_charges_may_be_stable": true, "transition_levels": [{"charges": "+6/+4", "above_valence_band_eV": 0.77, "below_conduction_band_eV": 4.96}, {"charges": "+4/+2", "above_valence_band_eV": 1.6, "below_conduction_band_eV": 4.13}, {"charges": "+2/0", "above_valence_band_eV": 2.28, "below_conduction_band_eV": 3.45}, {"charges": "0/-1", "above_valence_band_eV": 5.52, "below_conduction_band_eV": 0.21}]}}, "DD-RSH-CAM": {"method": {"name": "DD-RSH-CAM supercell at one k-point, with the atoms relaxed from where r²SCAN left them after a search in PBEsol, and from the structures that were supplied afterwards, and corrected for its size, with r²SCAN's changes of energy in a larger supercell of 144 atoms", "program": "Our DFT code, after the semilocal runs in VASP 6.6.1, with our own scripts for the search, the relaxations and the size correction", "known_error": "As it's run here, against 16 measured levels of s and p elements on a site (13 in Si or Ge), this method was 0.10 eV off on average, or 10% of the gap (42% at worst), and mostly too high, where guessing mid-gap is 31% off. That passed our mark. It gave no value for 2 more. The tests of the method as it's run here weren't blind: the calculation, and our rules for which values count, were refined after results on those cases had been seen, though nothing was fitted to them."}, "values": {"host_band_gap_eV": 6.84, "stable_charges": [6, 4, 2, 0, -1, -2], "further_charges_may_be_stable": true, "transition_levels": [{"charges": "+6/+4", "above_valence_band_eV": 1.52, "below_conduction_band_eV": 5.32}, {"charges": "+4/+2", "above_valence_band_eV": 2.34, "below_conduction_band_eV": 4.51}, {"charges": "+2/0", "above_valence_band_eV": 2.98, "below_conduction_band_eV": 3.86}, {"charges": "0/-1", "above_valence_band_eV": 6.29, "below_conduction_band_eV": 0.55}, {"charges": "-1/-2", "above_valence_band_eV": 6.46, "below_conduction_band_eV": 0.38}]}}}, "formation_energy_from_the_elements_in_mid_gap": {"about": "The guest comes from its element at 0 K, and any atom that it replaces returns to its own, so no compound limits their chemical potentials. The Fermi level is in the middle of HSE06's gap, and each method has its own lowest charge there. The elements have r²SCAN's structures and magnetic orders in each method, but for weak moments and moves worth under 0.05 eV, and any change that r²SCAN found in a larger supercell is added in each, unless the notes on HSE06 say otherwise. Unless it's noted otherwise, the r²SCAN and rev-vdW-DF2 values are VASP's, shifted by our DFT code's difference from it on single points in r²SCAN. The HSE06 value comes from the same code and supercells as its levels, with no dispersion forces. The rev-vdW-DF2 value comes from single points in VASP on r²SCAN's structures and spins, at each charge within 0.5 eV of the lowest in r²SCAN. HSE06's and rev-vdW-DF2's formation energies haven't been checked against measurements.", "r²SCAN": {"program": "VASP, shifted towards our DFT code", "charge": 0, "energy_eV": 6.74}, "HSE06": {"program": "our DFT code", "charge": 0, "energy_eV": 6.6, "by_charge_with_fermi_level_at_valence_band_top_eV": {"+6": -2.69, "+4": -1.15, "+2": 2.04, "0": 6.6, "−1": 12.11}}, "rev-vdW-DF2": {"program": "VASP, shifted towards our DFT code", "charge": 0, "energy_eV": 6.59}, "agreement": {"on_the_sign": "they agree", "spread_eV": 0.15, "spread_as_percent_of_the_mean_size": 2}}, "explaining_quantities": {"about": "These are for the first supercell, and the charges that came out stable, except those whose energy is only an estimate. Each functional relaxes from the last one's structure, and stops once it's predicted to gain under 8 meV more (16 in r²SCAN, after its first step), so distances may be a few hundredths of an Å off its own minimum, or still the last one's. One k-point can split bonds that should be equal, by as much as 6% for a soft centre in a narrow gap, and so a splitting of that size doesn't show a real distortion. A guest's move off its site may be false too. Orbitals are Kohn–Sham ones at the supercell's one k-point, which misses the band edges, and count from that functional's own valence-band top with no correction for the cell's charge, so they aren't transition levels. The nearest atoms needn't all be bonded.", "host_band_edges_on_r²SCAN's_structure_with_the_mean_potentials_aligned": {"r²SCAN": {"valence_band_top_eV": 0.0, "conduction_band_bottom_eV": 4.55}, "HSE06": {"valence_band_top_eV": -0.7, "conduction_band_bottom_eV": 4.98}}, "host_static_permittivity_in_r²SCAN_principal_values": [14.6, 18.2, 20.1], "r²SCAN": {"moments_and_shares": "within VASP's atomic spheres", "nearest_atoms_of_the_replaced_atom_Å": {"Hf": [2.04, 2.05, 2.13], "O": [2.53]}, "by_charge": {"+6": {"nearest_atoms_Å": {"O": [1.74, 1.79, 1.86, 1.88]}, "guest_off_its_site_Å": 1.83, "largest_move_of_a_host_atom_Å": 0.78, "the_cell's_moment_μB": 0, "highest_filled_orbital": {"eV": -0.19, "percent_on_the_guest": 0}, "lowest_empty_orbital": {"eV": 3.07, "percent_on_the_guest": 33}}, "+4": {"nearest_atoms_Å": {"O": [1.82, 1.92, 2.03], "Hf": [2.58]}, "guest_off_its_site_Å": 1.85, "largest_move_of_a_host_atom_Å": 0.43, "the_cell's_moment_μB": 0, "highest_filled_orbital": {"eV": 0.23, "percent_on_the_guest": 33}, "lowest_empty_orbital": {"eV": 2.89, "percent_on_the_guest": 30}}, "+2": {"nearest_atoms_Å": {"O": [2.04, 2.14], "Hf": [2.52, 2.61]}, "guest_off_its_site_Å": 1.46, "largest_move_of_a_host_atom_Å": 0.39, "the_cell's_moment_μB": 0, "highest_filled_orbital": {"eV": 0.79, "percent_on_the_guest": 38}, "lowest_empty_orbital": {"eV": 3.7, "percent_on_the_guest": 36}}, "0": {"nearest_atoms_Å": {"Hf": [2.44, 2.45, 2.65, 2.93], "O": [2.69, 2.76, 2.77, 2.83, 2.9, 2.92, 2.93, 3.01]}, "guest_off_its_site_Å": 0.82, "largest_move_of_a_host_atom_Å": 0.45, "the_cell's_moment_μB": 0, "highest_filled_orbital": {"eV": 1.05, "percent_on_the_guest": 43}, "lowest_empty_orbital": {"eV": 4.71, "percent_on_the_guest": 1}}, "-2": {"nearest_atoms_Å": {"Hf": [2.51, 2.63, 2.73], "O": [2.6, 2.64, 2.67, 2.77, 2.95, 2.99]}, "guest_off_its_site_Å": 1.16, "largest_move_of_a_host_atom_Å": 0.64, "the_cell's_moment_μB": 0, "highest_filled_orbital": {"eV": 4.04, "percent_on_the_guest": 4}, "lowest_empty_orbital": {"eV": 4.79, "percent_on_the_guest": 0}}}}, "HSE06": {"moments_and_shares": "Hirshfeld's and Voronoi's, in our DFT code", "nearest_atoms_of_the_replaced_atom_Å": {"Hf": [2.04, 2.05, 2.13], "O": [2.53]}, "by_charge": {"+6": {"nearest_atoms_Å": {"O": [1.72, 1.75, 1.84, 1.87]}, "guest_off_its_site_Å": 1.83, "largest_move_of_a_host_atom_Å": 0.82, "the_cell's_moment_μB": 0, "highest_filled_orbital": {"eV": -0.17, "percent_on_the_guest": 0}, "lowest_empty_orbital": {"eV": 4.33, "percent_on_the_guest": 30}}, "+4": {"nearest_atoms_Å": {"O": [1.78, 1.9, 2.0], "Hf": [2.58]}, "guest_off_its_site_Å": 1.85, "largest_move_of_a_host_atom_Å": 0.42, "the_cell's_moment_μB": 0, "highest_filled_orbital": {"eV": 0.51, "percent_on_the_guest": 38}, "lowest_empty_orbital": {"eV": 4.23, "percent_on_the_guest": 29}}, "+2": {"nearest_atoms_Å": {"O": [1.99, 2.12], "Hf": [2.52, 2.6]}, "guest_off_its_site_Å": 1.47, "largest_move_of_a_host_atom_Å": 0.39, "the_cell's_moment_μB": 0, "highest_filled_orbital": {"eV": 1.09, "percent_on_the_guest": 43}, "lowest_empty_orbital": {"eV": 5.09, "percent_on_the_guest": 33}}, "0": {"nearest_atoms_Å": {"Hf": [2.45, 2.46, 2.66, 2.9], "O": [2.67, 2.76, 2.77, 2.81, 2.9, 2.9, 2.91, 3.02]}, "guest_off_its_site_Å": 0.86, "largest_move_of_a_host_atom_Å": 0.46, "the_cell's_moment_μB": 0, "highest_filled_orbital": {"eV": 1.35, "percent_on_the_guest": 49}, "lowest_empty_orbital": {"eV": 5.86, "percent_on_the_guest": 2}}, "-1": {"nearest_atoms_Å": {"Hf": [2.46, 2.46, 2.65, 2.93], "O": [2.64, 2.76, 2.79, 2.84, 2.9, 2.94, 2.95, 2.99]}, "guest_off_its_site_Å": 0.84, "largest_move_of_a_host_atom_Å": 0.44, "the_cell's_moment_μB": 1, "moment_on_the_guest_μB": 0.02, "highest_filled_orbital": {"eV": 4.8, "percent_on_the_guest": 2}, "lowest_empty_orbital": {"eV": 5.87, "percent_on_the_guest": 2}}}}, "DD-RSH-CAM": {"moments_and_shares": "Hirshfeld's and Voronoi's, in our DFT code", "nearest_atoms_of_the_replaced_atom_Å": {"Hf": [2.04, 2.05, 2.13], "O": [2.52, 2.56]}, "by_charge": {"+6": {"nearest_atoms_Å": {"O": [1.7, 1.73, 1.83, 1.86], "Hf": [2.64]}, "guest_off_its_site_Å": 1.83, "largest_move_of_a_host_atom_Å": 0.85, "the_cell's_moment_μB": 0, "highest_filled_orbital": {"eV": -0.17, "percent_on_the_guest": 0}, "lowest_empty_orbital": {"eV": 5.48, "percent_on_the_guest": 28}}, "+4": {"nearest_atoms_Å": {"O": [1.76, 1.9, 2.0], "Hf": [2.56, 2.62]}, "guest_off_its_site_Å": 1.84, "largest_move_of_a_host_atom_Å": 0.41, "the_cell's_moment_μB": 0, "highest_filled_orbital": {"eV": 0.64, "percent_on_the_guest": 41}, "lowest_empty_orbital": {"eV": 5.28, "percent_on_the_guest": 28}}, "+2": {"nearest_atoms_Å": {"O": [1.98, 2.13, 2.63], "Hf": [2.5, 2.6]}, "guest_off_its_site_Å": 1.46, "largest_move_of_a_host_atom_Å": 0.39, "the_cell's_moment_μB": 0, "highest_filled_orbital": {"eV": 1.25, "percent_on_the_guest": 44}, "lowest_empty_orbital": {"eV": 6.14, "percent_on_the_guest": 33}}, "0": {"nearest_atoms_Å": {"Hf": [2.45, 2.45, 2.65, 2.92], "O": [2.68, 2.75, 2.76, 2.82, 2.89, 2.91, 2.93, 3.03]}, "guest_off_its_site_Å": 0.84, "largest_move_of_a_host_atom_Å": 0.46, "the_cell's_moment_μB": 0, "highest_filled_orbital": {"eV": 1.54, "percent_on_the_guest": 51}, "lowest_empty_orbital": {"eV": 6.96, "percent_on_the_guest": 3}}, "-1": {"nearest_atoms_Å": {"Hf": [2.45, 2.46, 2.65, 2.93], "O": [2.65, 2.74, 2.77, 2.84, 2.89, 2.93, 2.97, 3.01]}, "guest_off_its_site_Å": 0.84, "largest_move_of_a_host_atom_Å": 0.45, "the_cell's_moment_μB": 1, "moment_on_the_guest_μB": 0.02, "highest_filled_orbital": {"eV": 5.2, "percent_on_the_guest": 2}, "lowest_empty_orbital": {"eV": 6.98, "percent_on_the_guest": 2}}, "-2": {"nearest_atoms_Å": {"Hf": [2.43, 2.52, 2.66, 2.7], "O": [2.58, 2.65, 2.66, 2.77, 2.92, 3.02]}, "guest_off_its_site_Å": 1.21, "largest_move_of_a_host_atom_Å": 0.64, "the_cell's_moment_μB": 0, "highest_filled_orbital": {"eV": 5.0, "percent_on_the_guest": 8}, "lowest_empty_orbital": {"eV": 7.06, "percent_on_the_guest": 1}}}}}, "structure": {"host": {"relaxed_in": "r²SCAN", "relaxed_by": "our DFT code", "cell": {"a": 5.113, "b": 5.182, "c": 5.295, "beta": 99.47}, "sites": [["Hf", "4e", 0.2237, 0.0419, 0.2917], ["O", "4e", 0.052, 0.7423, 0.5215], ["O", "4e", 0.4299, 0.1661, 0.6561]], "starting_structure": "a measured one from the Crystallography Open Database"}, "defect_in_r²SCAN": {"supercell_vectors_Å": [[5.978, -5.182, -5.23], [5.978, 5.182, -5.23], [3.385, 0.0, 10.441]], "the_16_nearest_atoms_from_the_guest_by_charge_Å": {"+6": [["O", 0.36, 1.53, -0.76], ["O", 1.63, -0.74, 0.04], ["O", -0.09, -0.69, -1.73], ["O", 0.09, 0.97, 1.61], ["Hf", -2.06, 0.0, 1.66], ["O", -2.35, 1.37, 0.09], ["Hf", 1.95, 0.43, -1.87], ["O", -2.65, -1.19, -0.07], ["Hf", -1.39, -2.42, -1.28], ["O", 2.8, 1.47, -0.06], ["Hf", 1.33, 2.67, 1.07], ["O", 0.37, -3.19, -0.68], ["O", -0.88, -0.85, 3.07], ["Hf", 1.38, -2.78, 1.15], ["O", 1.86, -1.24, 2.48], ["Hf", -1.4, 2.97, -1.15]], "+4": [["O", 0.22, 1.57, -0.9], ["O", -0.15, 1.07, 1.59], ["O", -0.1, -0.79, -1.86], ["Hf", -2.12, -0.02, 1.47], ["Hf", 1.84, 0.22, -1.86], ["O", 2.41, -1.28, -0.41], ["O", -2.49, 1.38, -0.05], ["Hf", 1.25, 2.59, 0.91], ["O", 2.7, 1.35, -0.17], ["O", -2.75, -1.24, -0.23], ["O", 1.78, -1.24, 2.18], ["Hf", -1.44, -2.44, -1.42], ["O", -0.95, -0.94, 2.9], ["Hf", 1.41, -2.83, 0.9], ["O", 0.33, -3.27, -0.86], ["Hf", -1.44, 2.93, -1.3]], "+2": [["O", -0.1, 1.35, 1.52], ["O", -0.08, -0.54, -2.06], ["Hf", -2.09, 0.41, 1.34], ["Hf", 1.67, 0.74, -1.86], ["O", 2.44, -0.8, -0.48], ["O", 0.51, 2.4, -1.23], ["Hf", 1.31, -2.37, 0.79], ["Hf", -1.46, -2.02, -1.49], ["O", 1.82, -0.85, 2.17], ["O", -2.84, -0.81, -0.34], ["O", -2.49, 1.81, -0.16], ["O", 0.33, -2.91, -0.99], ["O", -1.01, -0.47, 2.94], ["Hf", 1.19, 2.94, 0.74], ["O", 2.73, 1.76, -0.2], ["Hf", 0.72, 0.67, 3.4]], "0": [["Hf", -1.05, 2.19, 0.17], ["Hf", 2.29, -0.77, -0.35], ["Hf", -0.47, -0.28, -2.59], ["O", 1.09, -2.45, 0.23], ["O", -2.04, 0.93, -1.61], ["O", -0.33, 1.58, 2.25], ["O", -1.58, -1.87, -1.41], ["O", 1.32, -1.25, -2.26], ["O", -2.57, 0.89, 1.07], ["Hf", -1.28, -0.2, 2.62], ["O", -2.02, -1.7, 1.27], ["O", 2.71, 0.78, 1.05], ["O", 0.81, 2.98, 0.35], ["Hf", -3.07, -0.64, -0.37], ["O", 0.46, -1.28, 2.88], ["Hf", -0.83, -3.25, 0.05]], "-2": [["Hf", -2.05, 0.63, 1.14], ["Hf", 1.19, -2.14, 0.57], ["O", 2.43, -0.52, -0.75], ["Hf", -1.4, -1.56, -1.58], ["O", -0.09, -0.28, -2.62], ["O", -0.37, 2.12, 1.59], ["Hf", 1.49, 0.96, -2.07], ["O", 1.83, -0.62, 1.98], ["O", 0.34, 2.58, -1.39], ["O", 0.27, -2.72, -1.22], ["O", -3.05, -0.44, -0.66], ["O", -1.15, 0.0, 2.95], ["O", -2.53, 2.11, -0.37], ["Hf", 1.03, 3.13, 0.55], ["Hf", 0.6, 1.04, 3.14], ["O", 2.67, 2.06, -0.43]]}}}, "notes": {"on all the methods": ["Charges from +6 to −2 were calculated, in a supercell of 72 atoms whose images lie 9.5 Å apart. There, at one mean-value k-point, away from Γ, VASP relaxed 209 defect structures with PBEsol, and then, with r²SCAN, the best at each charge that the defect held. A relaxation stops, often at its first step in the second functional, once it is predicted to gain under 4 meV more in the first or 8 meV in the second (16 after its first step), and that gain is counted. One that runs out of steps may have up to 50 meV left. The size correction (after Kumagai and Oba) uses a static permittivity of 15 to 20 by axis. Of the structures in PBEsol, 84 began from random distortions on the reported site, at charges of +6, +5, +4, +3, +2, +1, 0, −1 and −2, and eleven of these came to no usable end. Where PBEsol left other forms near the best there, the lowest few were relaxed in r²SCAN too. Last, twelve in PBEsol began from the best structure of a nearby charge. That stage found no clearly lower state that is counted. Since the first supercell's size can decide between close structures, two more of them, at charges of +6 and +2, were relaxed in r²SCAN in a larger one too. No clearly lower state came of that. After all that, one more structure on the reported site was supplied, since other runs of ours suggested a lower state or a further stable charge. At −1 there was one from a separate search of ours for the same defect, in r²SCAN and HSE06, whose moves of the atoms were copied from a wider supercell. That one was relaxed in r²SCAN in the first supercell and, if it was sound there, in the larger one, which decides. At −1 it gave no clearly lower state that is counted in r²SCAN. Each of two sites of O had its own search through the charges. The numbers here are for the site O2, on which the defect costs least in r²SCAN, to within 0.1 eV, in mid-gap.", "The levels on the other site are only for information, and are from r²SCAN's energies in the first supercell, counted from HSE06's valence-band top. On O1 it costs 0.62 eV more in mid-gap, and has (+4/0) at 2.03 eV; (0/−1) at 5.25 eV; (−1/−2) at 5.49 eV, though not all of that is settled.", "No charge more positive than +6 was calculated, though it may reach one, so a level may be missing, and the formation energy too high.", "An electron that might trap itself beside it wasn't sought.", "Only the nearest neighbours are listed, so longer bonds may be left out.", "An element's sites are numbered in the order in which the structure lists them.", "Every value leaves out spin–orbit coupling, which in r²SCAN hardly changes the host's gap.", "The host was relaxed with its symmetry kept. On a coarser k-mesh that both codes took, VASP's gap with the supercell's PAW files differs from our DFT code's in HSE06 by −0.087 eV (−1.5%), and in DD-RSH-CAM by −0.165 eV (−2.4%). The conduction-band bottom is set by our DFT code's gap, so depths below it from VASP's cells would change by as much against VASP's own.", "DD-RSH-CAM's share of exact exchange comes from the electronic permittivity in r²SCAN, and wasn't made self-consistent. Fitted to the screening in the random-phase approximation on r²SCAN's bands, its inverse range is 1.51 Å⁻¹.", "The search can still miss a lower structure. In 91 settled defects of a random sample, twelve further random starting structures at each charge that they held lowered the least energy at some Fermi level by over 0.1 eV in 11, in r²SCAN's first supercell. The median of those falls was 0.4 eV (17% of the gap), and the largest 1.9 eV. Counting unstable charges too, 27 of 424 states fell by over 0.1 eV. This record's values include no such further random structures.", "To scale any error here, 0.1 eV is 1.8% of this crystal's gap in HSE06. The tests and other runs of ours that the methods' notes cite mostly used earlier builds of the programs."], "on r²SCAN": ["Aligned by the mean electrostatic potential, HSE06's valence-band top lies 0.70 eV below r²SCAN's, and its conduction-band bottom 0.43 eV above r²SCAN's, whose gap is 4.55 eV with the supercell's settings. Unless it is said below, a deep level stays put while those edges move, so its depth changes by that edge's shift.", "With r²SCAN, VASP also relaxed the states that are stable or nearly so in a larger supercell, of 144 atoms whose images lie 12.4 Å apart, and corrected them likewise. That changed their energies by +0.12 eV at +6, +0.16 eV at +5, +0.10 eV at +4, +0.03 eV at +3, +0.03 eV at +2, +0.03 eV at +1, −0.02 eV at 0, +0.07 eV at −1 and +0.07 eV at −2. The results include those changes, while the structures and the relaxation that follows a capture are the first cell's. Any other charge takes the change of the nearest one that was repeated. Counting from the valence-band top, the first cell alone gave (+6/+4) at 0.62 eV; (+4/+2) at 1.51 eV; (+2/0) at 2.21 eV; (0/−2) at 5.48 eV.", "The level (+6/+4) takes more than one electron at once (negative U), and there the charge +5 lies 0.28 eV higher. The level (+4/+2) takes more than one electron at once (negative U), and there the charge +3 lies 0.20 eV higher. The level (+2/0) takes more than one electron at once (negative U), and there the charge +1 lies 0.20 eV higher. The level (0/−2) takes more than one electron at once (negative U), and there the charge −1 lies 0.17 eV higher.", "At a charge of 0, it has 4 Hf at 2.44 to 2.93 Å and 7 O at 2.69 to 2.93 Å, where O had 3 Hf at 2.04 to 2.14 Å and 5 O at 2.53 to 2.93 Å, and lies 0.8 Å off the site. At a charge of +2, it has 2 O at 2.04 to 2.14 Å, where O had 3 Hf at 2.04 to 2.14 Å (of which 3 Hf are now 2.52 to 2.91 Å away), and lies 1.5 Å off the site. At a charge of +4, it has 3 O at 1.82 to 2.03 Å, where O had 3 Hf at 2.04 to 2.14 Å (of which 3 Hf are now 2.58 to 3.29 Å away), and lies 1.8 Å off the site. At a charge of +6, it has 4 O at 1.74 to 1.88 Å, where O had 3 Hf at 2.04 to 2.14 Å (of which 3 Hf are now 2.64 to 3.31 Å away), and lies 1.8 Å off the site, and one O atom has moved 0.8 Å towards the defect's site.", "At a charge of +2 the defect can capture an electron from the conduction-band bottom, which frees 3.29 eV. The atoms then rearrange, by 17.2 amu^½ Å in mass-weighted distance, and give 2.25 eV to phonons, so the emission peaks at 1.04 eV. Of that relaxation, 0.33 eV is the correction for the cell's size, mostly for the ions' polarisation beyond it. The motion and its forces are only those within the cell. An atom moves by 1.5 Å or more, even to the nearest copy of the final structure. Any error in HSE06's gap passes into these energies. This capture is at the level (+2/+1), 2.39 eV above the valence-band top and 3.29 eV below the conduction-band bottom. That isn't among the levels above, since the state at a charge of +1 misses being stable by 0.20 eV where it comes nearest. In that state, with one unpaired electron and 64% of the atoms' spin on one Se and one O, it has 4 Hf at 2.48 to 2.91 Å and 9 O at 2.49 to 2.99 Å, where O had 3 Hf at 2.04 to 2.14 Å and 4 O at 2.53 to 2.93 Å, and lies 1.0 Å off the site. One pair of parabolas doesn't describe so long a move, so the phonons' energy, the Huang–Rhys factor and the barrier can't be trusted. In our tests of an earlier version of this method in GaN, emission peaks were 0.15 to 0.9 eV too low, or 4 to 26% of its gap.", "That near the conduction-band bottom, and at so high a charge, (0/−2) may not lie in the gap at all, given the error of the correction for the cell's size. At a charge of +6 the correction for the cell's size is 4.6 eV. It takes the charge as a point, and hasn't been tested here at so high a charge, so what rests on that state is less sure than usual.", "O₂ is taken as no richer than at 1000 K and 1 bar, and all else is at 0 K. With the Fermi level less than 0.99 eV above the valence-band top its energy is below zero, so it would form until it had pushed the Fermi level back.", "The size correction reaches 4.6 eV in the first supercell, so the energy at a charge of +6, +5 and +4 is less sure. The level (+6/+4) lies inside r²SCAN's own valence band, and would leave the gap if it moved with that edge to HSE06's. The level (0/−2) lies inside r²SCAN's own conduction band, and would leave the gap if it moved with that edge to HSE06's. HSE06 often makes so wide a gap too narrow, by a few tenths of an eV or, in the widest, by over 2 eV, so levels may lie further from one edge or both than is given, and one just inside the true gap may be missed. The edges' error also passes into the formation energies of charged states, and of those with a shallow or localised carrier.", "The chemical potentials rest on energies at 0 K in r²SCAN, by our DFT code, of the elements, the host and any competing phases, each relaxed within its symmetry and searched for lower magnetic states in small cells. Those phases were picked from lists of known and predicted crystals by earlier calculations and learned potentials' estimates, so one may have been missed. Unmeasured cells that seem to be only the host with a little of the guest weren't counted.", "The formation energy depends only on the difference between the two chemical potentials, and other pairs may give the same.", "Between the charges 0 and −2 this Se's Bader charge changes by only 0.13 e, so the carriers that make that difference probably lie mostly on the host's atoms."], "on HSE06": ["Our DFT code then relaxed the perfect cell and ten of the defect's structures in HSE06, on the same lattice. The perfect cell's atoms hardly moved. The valence-band top and the gap of 5.72 eV are HSE06's by our DFT code for the crystal's own cell, whose atoms were relaxed likewise, but on a k-mesh and with its symmetry kept. That widened the gap by 0.04 eV.", "At each structure's end our DFT code searched for a lower electronic state, with the net spin free. The atoms were held in that search, so it can miss a state that is lower only once they have moved. For the states that count it found none more than 0.03 eV lower.", "Last, this hybrid relaxed the defect straight from each supplied structure. At −1 that gave the state that counts, whose gain on relaxing is from there.", "With r²SCAN, VASP also relaxed the states that are stable or nearly so in a larger supercell, of 144 atoms whose images lie 12.4 Å apart, and corrected them likewise. That changed their energies by +0.12 eV at +6, +0.16 eV at +5, +0.10 eV at +4, +0.03 eV at +3, +0.03 eV at +2, +0.03 eV at +1, −0.02 eV at 0, +0.07 eV at −1 and +0.07 eV at −2. HSE06 wasn't run in that cell, and its energies at those charges are given the same changes. Any other charge takes the change of the nearest one that was repeated. But the hybrid's state takes −0.05 eV at −1 instead, which is r²SCAN's change for another of its structures or spins.", "As the Fermi level rises through the gap, the defect's charge goes from +6 to +4, then +2, then 0, then −1. (+6/+4) lies 0.77 eV above the valence-band top and 4.96 eV below the conduction-band bottom. It takes more than one electron at once (negative U), and there the charge +5 lies 0.46 eV higher. (+4/+2) lies 1.60 eV above the valence-band top and 4.13 eV below the conduction-band bottom. It takes more than one electron at once (negative U), and there the charge +3 lies 0.33 eV higher. (+2/0) lies 2.28 eV above the valence-band top and 3.45 eV below the conduction-band bottom. It takes more than one electron at once (negative U), and there the charge +1 lies 0.30 eV higher. (0/−1) lies 5.52 eV above the valence-band top and 0.21 eV below the conduction-band bottom.", "Counting from the valence-band top, the study from r²SCAN's energies, in HSE06's gap of 5.68 eV on r²SCAN's structure, has (+6/+4) at 0.61 eV; (+4/+2) at 1.47 eV; (+2/0) at 2.19 eV; (0/−2) at 5.53 eV.", "At a charge of 0, it has 4 Hf at 2.45 to 2.90 Å and 7 O at 2.67 to 2.91 Å, where O had 3 Hf at 2.04 to 2.14 Å and 5 O at 2.53 to 2.93 Å, and lies 0.9 Å off the site. At a charge of −1, with one unpaired electron and 52% of the atoms' spin on two Hf, it has 4 Hf at 2.46 to 2.93 Å and 8 O at 2.64 to 2.99 Å, where O had 3 Hf at 2.04 to 2.14 Å and 6 O at 2.53 to 2.94 Å, and lies 0.8 Å off the site. At a charge of +2, it has 2 O at 1.99 to 2.12 Å, where O had 3 Hf at 2.04 to 2.14 Å (of which 3 Hf are now 2.52 to 2.91 Å away), and lies 1.5 Å off the site. At a charge of +4, it has 3 O at 1.78 to 2.00 Å, where O had 3 Hf at 2.04 to 2.14 Å (of which 3 Hf are now 2.58 to 3.29 Å away), and lies 1.9 Å off the site. At a charge of +6, it has 4 O at 1.72 to 1.87 Å, where O had 3 Hf at 2.04 to 2.14 Å (of which 3 Hf are now 2.63 to 3.31 Å away), and lies 1.8 Å off the site, and one O atom has moved 0.8 Å towards the defect's site.", "The defect's own relaxation in HSE06 gained 0.04 eV at +6, 0.04 eV at +5, 0.03 eV at +4, 0.02 eV at +3, 0.02 eV at +2, 0.01 eV at +1, 0.01 eV at 0, 0.44 eV at −1 and 0.03 eV at −2.", "The following capture's numbers are only for information, and aren't settled, since one of its two states isn't counted as stable. At a charge of +2 the defect can capture an electron from the conduction-band bottom, which frees 3.14 eV. Of that relaxation, 0.33 eV is the correction for the cell's size, mostly for the ions' polarisation beyond it. The motion and its forces are only those within the cell. An atom moves by 1.5 Å or more, even to the nearest copy of the final structure. By the forces that set off that motion, the phonons' mean energy is 49 meV, and so the Huang–Rhys factor is 50. That makes the band 0.81 eV wide at half its height in the cold, and 0.94 eV at 300 K. The two states' parabolas cross 0.05 eV up, which is the classical barrier to capture without light. Any error in HSE06's gap passes into these energies. This capture is at the level (+2/+1), 2.58 eV above the valence-band top and 3.14 eV below the conduction-band bottom. That isn't among the levels above, since the state at a charge of +1 misses being stable by 0.30 eV where it comes nearest. In that state, with one unpaired electron and 68% of the atoms' spin on one Se and one O, it has 8 O at 2.46 to 2.96 Å and 4 Hf at 2.49 to 2.93 Å, where O had 3 Hf at 2.04 to 2.14 Å and 3 O at 2.53 to 2.94 Å, and lies 1.1 Å off the site.", "At a charge of +6 the correction for the cell's size is 3.3 eV. It takes the charge as a point, and hasn't been tested here at so high a charge, so what rests on that state is less sure than usual.", "HSE06 often makes so wide a gap too narrow, by a few tenths of an eV or, in the widest, by over 2 eV, so levels may lie further from one edge or both than is given, and one just inside the true gap may be missed."], "on DD-RSH-CAM": ["Our DFT code then relaxed the perfect cell and ten of the defect's structures in DD-RSH-CAM, on the same lattice. The perfect cell's atoms moved by up to 0.02 Å, which gained 0.04 eV, and the defect's structures were given the same moves beforehand. The valence-band top and the gap of 6.84 eV are DD-RSH-CAM's by our DFT code for the crystal's own cell, whose atoms were relaxed likewise, but on a k-mesh and with its symmetry kept. That widened the gap by 0.09 eV. DD-RSH-CAM's share of exact exchange falls from 100% at short range to 22% at long range, which is the inverse of the crystal's electronic permittivity, and is half way between at 0.3 Å. Where a band edge is made of d levels whose shell isn't full, DD-RSH-CAM's gap can be far too wide: by 1 to 3 eV in the monoxides from MnO to NiO (Liu et al., 2020, J. Phys.: Condens. Matter 32, 015502). In our tests it is 0.7 eV too wide in TiO₂, whose shell is empty, and in LiCoO₂, whose cobalt has no moment, it is 6.5 eV where HSE06 gives 4.2.", "At each structure's end our DFT code searched for a lower electronic state, with the net spin free. The atoms were held in that search, so it can miss a state that is lower only once they have moved. For the states that count it found none more than 0.03 eV lower.", "Last, this hybrid relaxed the defect straight from each supplied structure. At −1 that gave the state that counts, whose gain on relaxing is from there.", "With r²SCAN, VASP also relaxed the states that are stable or nearly so in a larger supercell, of 144 atoms whose images lie 12.4 Å apart, and corrected them likewise. That changed their energies by +0.12 eV at +6, +0.16 eV at +5, +0.10 eV at +4, +0.03 eV at +3, +0.03 eV at +2, +0.03 eV at +1, −0.02 eV at 0, +0.07 eV at −1 and +0.07 eV at −2. DD-RSH-CAM wasn't run in that cell, and its energies at those charges are given the same changes. Any other charge takes the change of the nearest one that was repeated. But the hybrid's state takes −0.05 eV at −1 instead, which is r²SCAN's change for another of its structures or spins.", "As the Fermi level rises through the gap, the defect's charge goes from +6 to +4, then +2, then 0, then −1, then −2. (+6/+4) lies 1.52 eV above the valence-band top and 5.32 eV below the conduction-band bottom. It takes more than one electron at once (negative U), and there the charge +5 lies 0.57 eV higher. (+4/+2) lies 2.34 eV above the valence-band top and 4.51 eV below the conduction-band bottom. It takes more than one electron at once (negative U), and there the charge +3 lies 0.39 eV higher. (+2/0) lies 2.98 eV above the valence-band top and 3.86 eV below the conduction-band bottom. It takes more than one electron at once (negative U), and there the charge +1 lies 0.34 eV higher. (0/−1) lies 6.29 eV above the valence-band top and 0.55 eV below the conduction-band bottom. (−1/−2) lies 6.46 eV above the valence-band top and 0.38 eV below the conduction-band bottom.", "Counting from the valence-band top, the study from r²SCAN's energies, in HSE06's gap of 5.7 eV, has (+6/+4) at 0.61 eV; (+4/+2) at 1.47 eV; (+2/0) at 2.19 eV; (0/−2) at 5.53 eV. That puts (+6/+4) 5.07 eV, (+4/+2) 4.21 eV, (+2/0) 3.50 eV and (0/−2) 0.16 eV below HSE06's conduction-band bottom.", "At a charge of 0, it has 4 Hf at 2.45 to 2.92 Å and 7 O at 2.68 to 2.93 Å, where O had 3 Hf at 2.04 to 2.13 Å and 5 O at 2.52 to 2.95 Å, and lies 0.8 Å off the site. At a charge of −1, with one unpaired electron and 55% of the atoms' spin on two Hf, it has 4 Hf at 2.45 to 2.93 Å and 7 O at 2.65 to 2.97 Å, where O had 3 Hf at 2.04 to 2.13 Å and 5 O at 2.52 to 2.95 Å, and lies 0.8 Å off the site. At a charge of +2, it has 2 O at 1.98 to 2.13 Å, where O had 3 Hf at 2.04 to 2.13 Å (of which 3 Hf are now 2.50 to 2.92 Å away), and lies 1.5 Å off the site. At a charge of −2, it has 4 Hf at 2.43 to 2.70 Å and 5 O at 2.58 to 2.92 Å, where O had 3 Hf at 2.04 to 2.13 Å and 3 O at 2.78 to 2.95 Å, and lies 1.2 Å off the site. At a charge of +4, it has 3 O at 1.76 to 2.00 Å, where O had 3 Hf at 2.04 to 2.13 Å (of which 3 Hf are now 2.56 to 3.29 Å away), and lies 1.8 Å off the site.", "The defect's own relaxation in DD-RSH-CAM gained 0.11 eV at +6, 0.10 eV at +5, 0.07 eV at +4, 0.06 eV at +3, 0.06 eV at +2, 0.04 eV at +1, 0.02 eV at 0, 0.43 eV at −1 and 0.04 eV at −2.", "The following capture's numbers are only for information, and aren't settled, since one of its two states isn't counted as stable. At a charge of +2 the defect can capture an electron from the conduction-band bottom, which frees 3.52 eV. The atoms then rearrange, by 16.9 amu^½ Å in mass-weighted distance, and give 2.39 eV to phonons, so the emission peaks at 1.13 eV. Of that relaxation, 0.34 eV is the correction for the cell's size, mostly for the ions' polarisation beyond it. The motion and its forces are only those within the cell. An atom moves by 1.5 Å or more, even to the nearest copy of the final structure. By the forces that set off that motion, the phonons' mean energy is 50 meV, and so the Huang–Rhys factor is 48. That makes the band 0.82 eV wide at half its height in the cold, and 0.94 eV at 300 K. The two states' parabolas cross 0.13 eV up, which is the classical barrier to capture without light. Any error in DD-RSH-CAM's gap passes into these energies. This capture is at the level (+2/+1), 3.32 eV above the valence-band top and 3.52 eV below the conduction-band bottom. That isn't among the levels above, since the state at a charge of +1 misses being stable by 0.34 eV where it comes nearest.", "At a charge of +6 the correction for the cell's size is 3.3 eV. It takes the charge as a point, and hasn't been tested here at so high a charge, so what rests on that state is less sure than usual.", "The charge −1 is stable by only 0.08 eV, which is within this method's error, so it may not be stable at all."]}, "run_times": ["HSE06 single point, with a search for lower states, in our DFT code (72 atoms): 380 s on 8 vCPUs (AMD EPYC).", "HSE06 relaxation, with a search for lower states, in our DFT code, 2 runs (72 atoms): 234 to 828 s each on 8 vCPUs (AMD EPYC).", "HSE06 band edges of the host in our DFT code (12 atoms): 18 s on 16 vCPUs (AMD EPYC).", "HSE06 relaxation of the host's own cell in our DFT code (12 atoms): 77 s on 8 vCPUs (AMD EPYC).", "HSE06 band edges of the host in our DFT code (12 atoms): 34 s on 8 vCPUs (AMD EPYC).", "HSE06 relaxation, with a search for lower states, in our DFT code, 9 runs (72 atoms): 20 to 37 s each on one H200.", "DD-RSH-CAM single point, with a search for lower states, in our DFT code (72 atoms): 658 s on 8 vCPUs (AMD EPYC).", "DD-RSH-CAM relaxation, with a search for lower states, in our DFT code, 2 runs (72 atoms): 457 to 4,866 s each on 8 vCPUs (AMD EPYC, Intel Xeon).", "DD-RSH-CAM band edges of the host in our DFT code (12 atoms): 44 s on 16 vCPUs (AMD EPYC).", "DD-RSH-CAM relaxation of the host's own cell in our DFT code (12 atoms): 110 s on 8 vCPUs (AMD EPYC).", "DD-RSH-CAM band edges of the host in our DFT code (12 atoms): 155 s on 8 vCPUs (Intel Xeon).", "DD-RSH-CAM relaxation, with a search for lower states, in our DFT code, 9 runs (72 atoms): 32 to 55 s each on one H200.", "HSE06 relaxation, with a search for lower states, in our DFT code (72 atoms): 32 s on one H100.", "HSE06 single point, with a search for lower states, in our DFT code (72 atoms): 21 s on one H200.", "DD-RSH-CAM relaxation, with a search for lower states, in our DFT code (72 atoms): 55 s on one H100.", "DD-RSH-CAM single point, with a search for lower states, in our DFT code (72 atoms): 47 s on one H200.", "HSE06 single point of a reference in our DFT code, 2 runs (2 to 3 atoms): 10 to 26 s each on 8 vCPUs (AMD EPYC).", "r²SCAN single point, with a search for lower states, in our DFT code, 6 runs (72 atoms): 57 to 255 s each on 8 vCPUs (AMD EPYC, Intel Xeon).", "r²SCAN single point of a reference in our DFT code, 2 runs (2 to 3 atoms): 4 to 9 s each on 8 vCPUs (AMD EPYC).", "G₀W₀ of the host in our DFT code (12 atoms): 7 s on 32 vCPUs (AMD EPYC).", "G₀W₀ of a doped supercell in our DFT code, 4 runs (72 atoms): 89 to 162 s each on 16 vCPUs (Intel Xeon)."]}